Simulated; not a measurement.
{"series": "Splitting the dimer of MH2(OMe), in the gas", "what_changes": "the central atom, M", "about": "These values are gathered from the members' own records, and the series may have further members that aren't given here. A pair of members is compared in the methods that have both. The methods disagree on it if two put it in opposite orders, each by more than any stated margin, and it's otherwise too close to tell if one is within that margin. Signs are counted likewise. A percentage is null where the mean size is within the margin. Agreement between methods doesn't show that they're right.", "quantities": [{"quantity": "the reaction's enthalpy at 298 K, in kJ/mol", "methods_and_checks": ["Single points, in Gaussian bases, on PBE0-D3(BJ) structures, with shared vibrational and spin–orbit terms. CCSD(T) is in a triple-zeta basis, with MP2's correction to quadruple zeta. A member may never have been made. The check that follows covers only the members that are marked as within it. On 20 measured enthalpies of splitting dimers (halides of Li, Na, K, Al, Ga, In, Sn and Fe, and Al2Me6), ωB97M-V is off by a mean of 5 kJ/mol (3.1%), and passes the marks that were set beforehand."], "members": [{"member": "BH2(OMe)", "note": "The dimer is bridged by 2 OMe.", "ωB97M-V": 45.3, "PBE0-D3(BJ)": 50.7, "r²SCAN-D4": 46.6, "ωB97M(2)": 45.0, "CCSD(T)": 46.6}, {"member": "AlH2(OMe)", "note": "The dimer is bridged by 2 OMe.", "ωB97M-V": 243.3, "PBE0-D3(BJ)": 243.5, "r²SCAN-D4": 247.4, "ωB97M(2)": 242.2, "CCSD(T)": 248.6}, {"member": "GaH2(OMe)", "note": "The dimer is bridged by 2 OMe.", "ωB97M-V": 186.9, "PBE0-D3(BJ)": 181.4, "r²SCAN-D4": 188.6, "ωB97M(2)": 189.1, "CCSD(T)": 193.6}, {"member": "InH2(OMe)", "note": "The dimer is bridged by 2 OMe.", "ωB97M-V": 207.8, "PBE0-D3(BJ)": 196.6, "r²SCAN-D4": 204.7, "ωB97M(2)": 209.9, "CCSD(T)": 211.2}], "agreement": {"margin": 4.0, "all methods": {"on_each_member's_sign": {"agree": 4, "disagree": 0}, "on_each_pair's_order": {"agree": 6, "disagree": 0}}, "PBE0-D3(BJ) against ωB97M-V": {"on_each_member's_sign": {"agree": 4, "disagree": 0}, "on_each_pair's_order": {"agree": 6, "disagree": 0}, "mean_difference": -2.78, "mean_absolute_difference_as_percent_of_the_mean_size": 3.3, "mean_absolute_difference_in_changes_between_members_as_percent_of_their_mean_size": 9.0}, "r²SCAN-D4 against ωB97M-V": {"on_each_member's_sign": {"agree": 4, "disagree": 0}, "on_each_pair's_order": {"agree": 6, "disagree": 0}, "mean_difference": 1.0, "mean_absolute_difference_as_percent_of_the_mean_size": 1.5, "mean_absolute_difference_in_changes_between_members_as_percent_of_their_mean_size": 3.6}, "ωB97M(2) against ωB97M-V": {"on_each_member's_sign": {"agree": 4, "disagree": 0}, "on_each_pair's_order": {"agree": 6, "disagree": 0}, "mean_difference": 0.725, "mean_absolute_difference_as_percent_of_the_mean_size": 0.8, "mean_absolute_difference_in_changes_between_members_as_percent_of_their_mean_size": 2.0}, "CCSD(T) against ωB97M-V": {"on_each_member's_sign": {"agree": 4, "disagree": 0}, "on_each_pair's_order": {"agree": 6, "disagree": 0}, "mean_difference": 4.17, "mean_absolute_difference_as_percent_of_the_mean_size": 2.4, "mean_absolute_difference_in_changes_between_members_as_percent_of_their_mean_size": 2.9}}}]}